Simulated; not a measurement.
{"formula": "ZnGaAsS", "space_group": "R3m", "property": "point defect", "of": {"defect": "Ga on Zn's site"}, "method": {"name": "HSE06 supercell at one k-point, with the atoms held where r²SCAN left them after a search in PBEsol, and corrected for its size", "program": "VASP 6.6.1, with our DFT code for the band gap and the permittivities, and pydefect 0.10.1 for the correction"}, "notes": ["Charges from +1 to −1 were calculated, in a supercell of 48 atoms whose images lie 10.4 Å apart. There, at one mean-value k-point, away from Γ, VASP relaxed eleven defect structures with PBEsol, and then, with r²SCAN, the best at each charge that the defect held. A relaxation stops, often at its first step in the second functional, once it is predicted to gain under 4 meV more in the first or 8 meV in the second, and that gain is counted. One that runs out of steps may have up to 50 meV left. The size correction (after Kumagai and Oba) uses a static permittivity of 10.7 to 11.1 by axis.", "Only the nearest neighbours are listed, so longer bonds may be left out.", "The remaining notes are on the crystal's structure and ground state.", "The gap in r²SCAN is typically 20 to 30% too narrow, by our tests."], "caution": "Some of these results are doubtful; see the notes after them.", "structure": {"cell": {"a": 3.922, "c": 19.163}, "sites": [["Zn", "3a", 0, 0, 0], ["Ga", "3a", 0, 0, 0.4974], ["As", "3a", 0, 0, 0.8732], ["S", "3a", 0, 0, 0.3748]], "relaxed_in": "r²SCAN", "starting_structure": "a calculated one, made by putting other elements into a structure from the Materials Project or the Crystallography Open Database and relaxing it with the learned potential PET-OMat"}, "values": {"host_band_gap_eV": 1.92, "stable_charges": null, "transition_levels": [{"charges": "+1/-1", "above_valence_band_eV": null, "below_conduction_band_eV": null}]}, "ground_state": {"method": "r²SCAN", "program": "our DFT code", "energy_above_hull_meV_per_atom": 40, "magnetic_order": "none"}, "notes_on_the_results": {"notes": ["VASP then ran HSE06 on four of the defect's structures and on the perfect cell, with the atoms held. Those are the states that were stable in r²SCAN or might become so, and the hybrid hasn't tested any other charge. The valence-band top is the perfect cell's highest level, moved by r²SCAN's step from its k-point to the true top, and the gap of 1.9 eV is HSE06's by our DFT code.", "As the Fermi level rises through the gap, the defect's charge seems to go from +1 to −1. (+1/−1) isn't settled: at a charge of 0, the study in r²SCAN, with self-interaction taken out, traps its electron, and the hybrid binds it less than that study does, and by under 0.6 eV if at all, on a structure from that study. Whatever that state's energy, the charges +1 and −1 cross 1.74 eV above the valence-band top and 0.18 eV below the conduction-band bottom, so the donor level is at least that deep. The charge of −1 may not be stable at all, since the state at a charge of 0 may lie lower.", "Counting from the valence-band top, the study from r²SCAN's energies, in the same gap, has (+1/0) at 1.58 eV; (0/−1) at 1.65 eV. That study's energy at a charge of 0 isn't plain r²SCAN's, whose self-interaction tends to spread a carrier. The trapped electron's energy is taken from its orbital, as calculated in the same structure without that carrier. Not all of that study's levels are settled.", "At a charge of +1, it has 3 S at 2.37 Å and 1 As at 2.42 Å, where Zn had 3 S at 2.40 Å and 1 As at 2.43 Å. At a charge of −1, it has 3 S at 2.66 to 2.69 Å and 1 As at 2.84 Å, where Zn had 3 S at 2.40 Å and 1 As at 2.43 Å, and lies 0.6 Å off the site.", "With self-interaction taken out, the study in r²SCAN traps an electron 0.34 eV from the conduction-band bottom, at a charge of 0. Methods can differ by half an eV or more on such a carrier, even on one structure.", "These further numbers aren't settled. A state at a charge of 0 isn't counted, since a carrier is bound less than in r²SCAN with its self-interaction taken out. If it is counted, then by HSE06's own states, at +1, 0 and −1, the metastable (+1/0) lies 0.07 eV below the conduction-band bottom."], "on_the_method": {"known_error": "This sort of defect wasn't checked systematically, but donors' levels deeper than 0.1 eV were 0.3 eV from measured ones on average, and anion vacancies' 0.5 eV."}}, "run_times": {"this_property": ["Our DFT code, r²SCAN single point (4 atoms, 108 k-points): 7 s on 4 vCPUs (Intel Xeon).", "Our DFT code, HSE06 single point with band energies (4 atoms, 196 k-points, bands at 1 k-point): 32 s on 16 vCPUs (AMD EPYC).", "Our DFT code, r²SCAN single point with band energies (4 atoms, 256 k-points, bands at 4 k-points): 6 s on 4 vCPUs (AMD EPYC).", "Our DFT code, r²SCAN DFPT Γ-point phonons, permittivity and Born charges with their ground state (4 atoms, 256 k-points, 864-point k-mesh for the density and further k-points of its own for the field's response): 91 s on 4 vCPUs (AMD EPYC).", "pydefect, finite-size charge corrections, 18 runs: 2 to 4 s each on 4 vCPUs, summing to 45 s.", "Its runs, timed or not, include those on the perfect crystal, and the semilocal search for the defect's structures."]}}